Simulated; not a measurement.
{"formula": "NaGaH3", "space_group": "P2_1/c", "property": "effective masses", "method": {"name": "r²SCAN without spin–orbit coupling or phonons, as the bare bands' conductivity masses, averaged over each edge's carriers at 300 K", "program": "The DFT code and BoltzTraP2 26.3.1", "known_error": "In our tests against HSE06 with spin–orbit coupling, r²SCAN's mean masses were 8% off for the electrons of 12 semiconductors and 13% off for the holes of nine, which were mostly too light."}, "notes": ["A carrier's mass is the harmonic mean over directions.", "The distance to the next band is the least at one k-point, among the states within 0.1 eV of the edge.", "Coordinates of k are in the reciprocal axes of the conventional cell.", "The remaining notes are on the crystal's structure and ground state.", "The gap in r²SCAN is typically 20 to 30% too narrow, by our tests."], "structure": {"cell": {"a": 5.919, "b": 4.987, "c": 10.027, "beta": 106.56}, "sites": [["Na", "4e", 0.2054, 0.1375, 0.1738], ["Ga", "4e", 0.3404, 0.636, 0.4264], ["H", "4e", 0.1559, 0.0268, 0.8033], ["H", "4e", 0.1647, 0.7374, 0.0051], ["H", "4e", 0.4322, 0.6295, 0.8462]], "relaxed_in": "r²SCAN", "starting_structure": "a calculated one from the Alexandria database"}, "values": {"electron_mass_mₑ": 0.82, "electron_masses_by_direction_mₑ": {"at 7° from a": 0.52, "along b": 0.65, "at 7° from the normal to the ab plane": 4.8}, "electron_density_of_states_mass_mₑ": 1.9, "effective_density_of_conduction_states_at_300_K_per_cm3": 6.5e+19, "conduction_bottom_at": "near k = (0, 0.48, 0)", "distance_to_the_next_conduction_band_eV": 0.0, "hole_mass_mₑ": 1.2, "hole_masses_by_direction_mₑ": {"at 21° from [101]": 0.68, "along b": 1.1, "at 9° from [10−1]": 12}, "hole_density_of_states_mass_mₑ": 2.0, "effective_density_of_valence_states_at_300_K_per_cm3": 6.9e+19, "valence_top_at": "zone-boundary point k = (0.5, 0, 0)", "distance_to_the_next_valence_band_eV": 0.27}, "ground_state": {"method": "r²SCAN", "program": "dft", "energy_above_hull_meV_per_atom": 8, "magnetic_order": "none"}, "run_times": {"this_property": ["r²SCAN single point with band energies, 5 runs (20 atoms, 36 k-points): from 6 s (bands at 60 k-points) to 16 s (bands at 320 k-points) on 16 vCPUs, summing to 55 s.", "r²SCAN single point with band energies (20 atoms, 36 k-points, bands at 1 k-point): 10 s on 4 vCPUs (Intel Xeon).", "BoltzTraP2, band interpolation and Boltzmann transport (20 atoms, 6 bands, 554 irreducible k-points): 6 s on 4 vCPUs (AMD EPYC).", "Together these used 16 vCPU-minutes."]}}